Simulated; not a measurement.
{"formula": "CsNa2Ca2F7", "space_group": "I4/mmm", "property": "band gap", "method": {"name": "HSE06, without phonons or spin–orbit coupling, but for the values that name the coupling", "program": "dft"}, "notes": ["Coordinates of k are in the reciprocal axes of the conventional cell."], "structure": {"cell": {"a": 4.513, "c": 19.023}, "sites": [["Cs", "2a", 0, 0, 0], ["Na", "4d", 0, 0.5, 0.25], ["Ca", "4e", 0, 0, 0.3827], ["F", "2b", 0, 0, 0.5], ["F", "4e", 0, 0, 0.2653], ["F", "8g", 0, 0.5, 0.1226]], "relaxed_in": "r²SCAN", "starting_structure": "a calculated one from the Alexandria database"}, "values": {"band_gap_eV": 8.75, "gap_type": "indirect", "valence_top_at": "zone-boundary point k = (0.5, 0.5, 0.5)", "conduction_bottom_at": "Γ", "least_direct_gap_eV": 8.94, "least_direct_gap_at": "Γ", "band_gap_with_spin_orbit_eV": 8.75}, "ground_state": {"method": "r²SCAN", "program": "dft", "energy_above_hull_meV_per_atom": 42, "band_gap_eV": 7.46, "magnetic_order": "none"}, "notes_on_the_results": {"notes": ["Spin–orbit coupling doesn't change the gap in r²SCAN on this structure, and so is taken not to change HSE06's."], "on_the_method": {"known_error": "In our tests on 19 halides to which it gave over 6 eV, HSE06 was 2 eV narrower than the measured gap on average."}}, "run_times": {"this_property": ["HSE06 single point with band energies (12 atoms, 25 k-points, bands at 4 k-points): 13 s on 16 vCPUs (Intel Xeon).", "r²SCAN+SOC single point with band energies (12 atoms, 75 k-points, with a search for the band edges over many further k-points): 13 s on 16 vCPUs (Intel Xeon).", "Together these used 6.9 vCPU-minutes.", "Of these, the runs added for a study of the band edges with spin–orbit coupling (methods run: r²SCAN+SOC) used 3.5 vCPU-minutes.", "A calculation may also rest on runs that weren't added for it."]}}